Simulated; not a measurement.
{"material": "amorphous Al₅₄P₂₃Si₂₃ oxide", "family": "silicate glasses and oxynitrides", "design": {"base": "Al", "second": "Si", "second_percent": 23, "third": "P", "third_percent": 23, "fourth": null, "fourth_percent": 0, "nitrogen": 0}, "nominal_atomic_percent": {"Al": 18.98, "O": 64.85, "P": 8.08, "Si": 8.08}, "method": "One cell of this glass, which learned potentials quenched from the melt and DFT then relaxed. One cell's values scatter about the glass's. Springs kept the hot anions from pairing. So fast a quench leaves more disorder than a real glass has, and the composition may really crystallise or unmix. VASP then calculated the cells in r²SCAN+rVV10 at one k-point, without spin. A cell counts as relaxed if no force is over 0.15 eV/Å. A learned potential proposes how the ions follow a strain or a field, and directions in which it slides are pinned. That can leave one cell's modulus a fifth too high. The moduli are Voigt's averages, an upper bound. Neighbours are counted within 1.32 times the cation's usual distance to its three nearest anions, and their means are over the cations. The mean bond length averages each kind of bond's median. The formation energy is from the elements' crystals and molecules, whose runs had their own cutoff and k-meshes, with no correction. The electrons' responses are plain r²SCAN's. The spectrum is of independent electrons on a finer mesh, with the empty bands raised by HSE06's shift. Tauc's line is fitted where α is 30,000 to 200,000 per cm, and no gap is given where it ends well below the cells' lowest transitions. The index is at 633 nm, from ε∞ in a finite field, with that spectrum's dispersion.", "check_against_measurements": {"summary": "Against measurements on dense films and bulk glasses of oxides and oxynitrides, this method's mean error, and its root-mean-square error in a change, were: density 1% low and 5% (45 cases); Young's modulus 18% low and 21% (29 cases); index 1% high and 3% (34 cases); dielectric constant κ 3% low and 37% (76 cases); Tauc gap 13% low and 23% (31 cases, and 1 with no value). Over amorphous materials of all sorts, they were 1% high and 2% for 50 bond lengths, and 1% high and 13% for 53 coordination numbers. No formation energy or thermal conductivity was compared.", "properties": {"density": {"bar": "met", "least_change_taken_as_resolved": "12%"}, "Young's modulus": {"bar": "missed, with an error in a change of 21% (23% among films), against a bar of 11% and 64% for predicting no change", "least_change_taken_as_resolved": "26%"}, "refractive index": {"bar": "missed, with an error in a change of 4.1% among films, against a bar of 3.5% and 19% for predicting no change", "least_change_taken_as_resolved": "7%"}, "dielectric constant κ": {"bar": "missed, with an error in a change of 37% (45% among films), against a bar of 15% and 90% for predicting no change", "least_change_taken_as_resolved": "45%"}, "Tauc gap": {"bar": "missed, with an error in a change of 23%, against a bar of 9% and 39% for predicting no change", "least_change_taken_as_resolved": "26%"}, "mean bond length": {"bar": "missed, with an error in a change of 2.7% among films, against a bar of 2% and 22% for predicting no change", "least_change_taken_as_resolved": "4%"}, "mean coordination number": {"bar": "missed, with an error in a change of 13% (15% among films), against a bar of 10% and 69% for predicting no change", "least_change_taken_as_resolved": "17%"}}}, "atoms_in_the_cell": {"Al": 18, "O": 63, "P": 8, "Si": 8}, "density_g_per_cm3": 2.416, "youngs_modulus_gpa": 70.181, "mean_coordination": 4.088, "mean_bond_length_angstrom": 1.685, "formation_energy_ev_per_atom": -2.92, "bulk_modulus_gpa": 43.884, "shear_modulus_gpa": 28.449, "failures": [], "structure_from_the_learned_potential": {"cubic_cell_side_angstrom": 11.056, "positions_angstrom": {"Al": [[9.003, 0.636, 8.508], [5.495, 3.188, 6.009], [0.207, 4.86, 5.237], [1.71, 6.93, 1.239], [3.575, 5.743, 6.732], [6.471, 7.419, 5.992], [2.235, 7.708, 8.93], [8.95, 2.143, 0.01], [4.008, 8.645, 5.626], [6.579, 11.028, 10.603], [4.653, 4.128, 8.661], [8.198, 7.247, 10.188], [0.511, 7.407, 6.746], [1.916, 10.282, 0.943], [1.364, 7.795, 4.103], [10.537, 0.198, 6.329], [1.374, 3.804, 8.358], [9.772, 3.398, 6.875]], "O": [[1.934, 9.387, 8.589], [1.079, 10.991, 2.335], [7.568, 8.352, 6.904], [3.331, 9.933, 6.632], [2.907, 8.44, 4.369], [3.502, 4.298, 2.715], [7.564, 10.112, 3.463], [1.883, 6.466, 2.937], [1.334, 2.248, 9.146], [7.155, 3.513, 5.653], [9.468, 10.21, 7.512], [1.527, 0.399, 10.768], [5.798, 0.771, 0.969], [2.103, 6.845, 7.383], [0.375, 0.213, 4.72], [0.143, 9.009, 3.554], [3.806, 7.31, 9.541], [5.089, 10.843, 3.193], [5.933, 8.4, 2.464], [4.497, 2.863, 4.651], [8.558, 8.663, 9.325], [10.593, 0.478, 9.305], [9.896, 1.691, 7.105], [7.304, 6.144, 5.141], [0.975, 9.043, 6.286], [5.644, 0.311, 9.127], [1.72, 8.591, 0.919], [8.075, 4.244, 3.34], [3.853, 1.718, 2.294], [5.689, 2.789, 9.092], [7.76, 1.523, 3.817], [8.899, 4.377, 7.935], [8.187, 0.708, 10.259], [5.235, 1.692, 6.958], [10.029, 7.552, 7.44], [2.938, 6.001, 0.406], [9.727, 11.04, 2.918], [9.587, 6.013, 10.039], [0.427, 6.634, 5.177], [3.645, 10.556, 1.179], [8.982, 11.014, 5.294], [0.534, 4.683, 9.633], [5.192, 7.011, 0.532], [0.751, 7.175, 9.702], [8.375, 2.249, 1.584], [10.729, 2.126, 0.021], [8.378, 3.6, 10.35], [9.533, 4.433, 5.378], [7.77, 7.429, 0.78], [7.297, 5.963, 9.38], [2.969, 4.445, 8.134], [0.436, 4.044, 6.851], [1.174, 0.24, 7.114], [7.5, 1.413, 7.89], [5.968, 3.121, 2.489], [4.782, 5.062, 10.122], [3.006, 5.423, 5.122], [4.715, 7.211, 6.466], [6.268, 9.398, 11.05], [1.075, 4.185, 3.924], [0.266, 6.01, 0.75], [5.058, 4.615, 6.997], [5.695, 8.936, 4.986]], "P": [[0.078, 5.944, 10.305], [6.023, 1.517, 8.261], [4.184, 6.334, 10.668], [4.6, 0.444, 1.84], [1.893, 9.975, 7.161], [0.151, 10.54, 3.421], [8.508, 0.189, 3.914], [0.528, 1.319, 10.078]], "Si": [[2.419, 5.034, 3.684], [7.938, 4.691, 4.902], [6.036, 9.556, 3.536], [4.471, 3.051, 3.087], [8.897, 8.664, 7.749], [7.537, 2.845, 2.749], [8.402, 4.807, 9.357], [6.345, 8.117, 0.925]]}}, "structure_relaxed_by_dft": {"cubic_cell_side_angstrom": 11.055, "positions_angstrom": {"Al": [[9.003, 0.637, 8.504], [5.497, 3.181, 6.004], [0.205, 4.857, 5.235], [1.712, 6.925, 1.242], [3.573, 5.741, 6.729], [6.459, 7.427, 5.998], [2.24, 7.712, 8.938], [8.96, 2.131, 0.006], [4.001, 8.642, 5.635], [6.577, 11.019, 10.602], [4.65, 4.128, 8.661], [8.203, 7.245, 10.193], [0.513, 7.403, 6.748], [1.913, 10.278, 0.939], [1.361, 7.793, 4.105], [10.534, 0.208, 6.328], [1.373, 3.798, 8.355], [9.763, 3.404, 6.873]], "O": [[1.933, 9.384, 8.581], [1.061, 10.974, 2.328], [7.561, 8.363, 6.903], [3.324, 9.939, 6.628], [2.906, 8.434, 4.374], [3.505, 4.303, 2.709], [7.553, 10.119, 3.49], [1.879, 6.468, 2.937], [1.333, 2.247, 9.151], [7.157, 3.511, 5.648], [9.467, 10.213, 7.508], [1.523, 0.39, 10.763], [5.794, 0.757, 0.968], [2.107, 6.847, 7.386], [0.37, 0.203, 4.72], [0.137, 9.004, 3.563], [3.806, 7.321, 9.56], [5.082, 10.841, 3.19], [5.936, 8.401, 2.469], [4.506, 2.854, 4.644], [8.557, 8.661, 9.326], [10.589, 0.486, 9.302], [9.895, 1.7, 7.107], [7.294, 6.151, 5.147], [0.975, 9.038, 6.285], [5.649, 0.309, 9.122], [1.724, 8.584, 0.899], [8.074, 4.26, 3.337], [3.86, 1.719, 2.285], [5.684, 2.787, 9.092], [7.761, 1.527, 3.796], [8.888, 4.4, 7.918], [8.185, 0.695, 10.262], [5.247, 1.687, 6.959], [10.029, 7.554, 7.438], [2.947, 6.004, 0.418], [9.717, 11.027, 2.926], [9.588, 6.01, 10.038], [0.432, 6.631, 5.178], [3.635, 10.559, 1.183], [8.975, 11.045, 5.302], [0.52, 4.68, 9.617], [5.202, 7.001, 0.536], [0.753, 7.162, 9.689], [8.387, 2.269, 1.575], [10.738, 2.118, 0.024], [8.406, 3.58, 10.321], [9.531, 4.431, 5.374], [7.78, 7.418, 0.791], [7.292, 5.961, 9.393], [2.966, 4.449, 8.135], [0.431, 4.047, 6.852], [1.17, 0.239, 7.114], [7.505, 1.426, 7.903], [5.971, 3.125, 2.478], [4.775, 5.069, 10.113], [3.017, 5.425, 5.116], [4.709, 7.209, 6.477], [6.272, 9.388, 11.049], [1.076, 4.18, 3.923], [0.276, 5.999, 0.737], [5.052, 4.604, 6.995], [5.687, 8.93, 4.994]], "P": [[0.079, 5.939, 10.294], [6.029, 1.52, 8.265], [4.189, 6.336, 10.676], [4.597, 0.441, 1.839], [1.887, 9.974, 7.157], [0.143, 10.532, 3.424], [8.5, 0.196, 3.921], [0.532, 1.315, 10.076]], "Si": [[2.42, 5.035, 3.682], [7.935, 4.699, 4.903], [6.026, 9.555, 3.546], [4.474, 3.054, 3.079], [8.895, 8.667, 7.747], [7.542, 2.859, 2.737], [8.402, 4.807, 9.351], [6.351, 8.109, 0.933]]}}, "run_times": ["melt and quench on the learned potential PET-MAD-S 1.6 (with VASP's single points, to correct its pressure), 6 runs (97 to 102 atoms): 7,301 to 9,218 s each on 4 vCPUs (AMD EPYC).", "r²SCAN+rVV10 relaxation in VASP, 6 runs (97 to 102 atoms): 238 to 411 s each on 16 vCPUs (AMD EPYC, Intel Xeon).", "r²SCAN response to a field in VASP, 4 runs (97 to 102 atoms): 539 to 1,636 s each on 16 vCPUs (AMD EPYC, Intel Xeon).", "r²SCAN+rVV10 force constants in VASP, 4 runs (97 to 102 atoms): 433 to 1,161 s each on 16 vCPUs (AMD EPYC, Intel Xeon).", "r²SCAN+rVV10 elastic constants in VASP, 6 runs (97 to 102 atoms): 563 to 1,877 s each on 16 vCPUs (AMD EPYC, Intel Xeon).", "HSE06 levels in VASP, 4 runs (97 to 102 atoms): 89 to 182 s each on 16 vCPUs (AMD EPYC, Intel Xeon).", "r²SCAN optical spectrum in VASP, 4 runs (97 to 102 atoms): 284 to 1,060 s each on 16 vCPUs (AMD EPYC, Intel Xeon).", "r²SCAN response to a field in VASP (again, by damped steps, as the Born charges had missed their sum rule), 2 runs (97 to 102 atoms): 2,778 to 3,059 s each on 16 vCPUs (AMD EPYC, Intel Xeon)."]}